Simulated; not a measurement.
{"formula": "NdFeO3", "space_group": "Pnma", "property": "magnetic ground state among collinear orders", "method": {"name": "r²SCAN+U (U = 2.5 eV on Fe)", "program": "our DFT code", "known_error": "On oxides and halides with a U in our tests, it told rightly whether a magnet has a net moment or is an antiferromagnet in 158 of 184, missed measured ordered moments by 0.3 μB on average, and gave an order to 10 of 11 that really have none. Its competing phases and elements may have used one too. Put on one zero, their energies agreed within 0.13 meV per atom in nine of ten, but about one magnetic run in fifty ended in another state."}, "notes": ["The moments are spins alone, and a site's is that within a sphere whose radius is about 0.4 of its atom's shortest bond.", "Nd is calculated as trivalent, with its 4f electrons held in the core, so their moment and levels are left out. Its PAW file is pslibrary's, regenerated with an added f projector that was set by agreement with VASP.", "In our tests on oxides, the gap in r²SCAN with a U missed measured ones by 0.5 eV on average, and was about as often too wide as too narrow."], "caution": "Some of these results are doubtful; see the notes after them.", "structure": {"cell": {"a": 5.62, "b": 7.786, "c": 5.458}, "sites": [["Nd", "4c", 0.0526, 0.25, 0.4872], ["Fe", "4a", 0, 0, 0], ["O", "4c", 0.4758, 0.25, 0.5879], ["O", "8d", 0.2065, 0.5468, 0.7064]], "relaxed_in": "r²SCAN+U (U = 2.5 eV on Fe)", "starting_structure": "a measured one from the Crystallography Open Database"}, "values": {"magnetic_order_without_4f_moments": "antiferromagnetic", "kind_of_order_is_decided_in_this_method": true, "net_moment_without_4f_moments_μB_per_formula_unit": 0.0, "site_moments_without_4f_moments_μB": {"Fe": [3.93, -3.93]}, "list_of_orders": [{"order": "the ground state's order (spins opposed in all of the Fe–Fe pairs at 3.90 Å, all at 3.93 Å and none at 5.47 Å)", "energy_meV_per_magnetic_atom": -221}, {"order": "spins opposed in half of the Fe–Fe pairs at 3.90 Å, all at 3.93 Å and none at 5.47 Å", "energy_meV_per_magnetic_atom": -189}, {"order": "spins opposed in none of the Fe–Fe pairs at 3.90 Å, all at 3.93 Å and none at 5.47 Å", "energy_meV_per_magnetic_atom": -155}, {"order": "spins opposed in all of the Fe–Fe pairs at 3.90 Å, half at 3.93 Å and none at 5.47 Å", "energy_meV_per_magnetic_atom": -155}, {"order": "parallel spins", "energy_meV_per_magnetic_atom": 0}]}, "measured": ["The measured magnetic order of its Fe atoms is antiferromagnetic, in a G-type pattern (quoted by Mihalik et al., Physical Review B, 2017).", "A real order can be non-collinear, or repeat over a longer distance than any of the few arrangements that are calculated."], "ground_state": {"method": "r²SCAN+U", "program": "our DFT code", "energy_above_hull_meV_per_atom": 0}, "notes_on_the_results": {"notes": ["By their coarse meshes of k-points, the list's energies can be several meV off.", "Spins are opposed in all of the Fe–Fe pairs at 3.89 Å and in all at 3.92 Å. The spins form alternating (110) layers, 2.3 Å apart. The pairs that O bridges at over 140° are Fe–O–Fe at 3.89 Å (151°) and 3.92 Å (151°), all opposed.", "This is the lowest state found from 18 collinear starts. The list's distances and energies, per Fe, are from rougher runs with fewer k-points, on the structure relaxed from parallel spins. With the two compared states relaxed and with the full k-points, this state lies 228 meV per Fe below parallel spins. The list leaves out further states, from −154 up."]}}